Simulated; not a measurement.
{"formula": "ZnVO(SeO3)2", "space_group": "P2_1/c", "property": "dielectric response", "method": {"name": "r²SCAN+U (U = 1 eV on V) finite displacements for the vibrations and the Born charges, by forces and Berry phases, and HSE06 perturbation theory for the electronic permittivity, at 0 K, in its magnetic order and averaged over that order's domains", "program": "dft", "known_error": "In our tests of this method on magnetic insulators in which HSE06 gave a value, most of them with a U, the electronic permittivity was typically 5% from the measured one (12 crystals, whose mean errors reached 10%), and the static one typically 7% (15, many measured at room temperature, whose mean errors reached 21%)."}, "notes": ["Perturbation theory here doesn't take r²SCAN with spin, so the electronic permittivity is HSE06's, on the same structure.", "The indices and the reflectance, at normal incidence, hold well below the gap and above the vibrations, and the polarisability is by Clausius and Mossotti's relation. A single permittivity is a mean over directions, and the single index and the reflectance follow from the mean electronic permittivity. The principal indices are listed lowest first, and the birefringence is their spread.", "Tensors have x along a and y in the plane of a and b, and a Born tensor is that of the atom at its site's listed position, with a row for each direction of the field. An element's sites are numbered in the structure's order.", "The listed frequencies are harmonic, at Γ and transverse, with each degenerate set given once. Stability away from Γ wasn't calculated.", "The remaining notes are on the crystal's structure and ground state.", "r²SCAN+U can choose the wrong magnetic order, or give one to a crystal that really has none.", "A U can give moments to a compound with one d electron that really has none, as it does the metal SrVO₃, and VO₂, whose ions really pair."], "caution": "The crystal's structure or ground state is in some doubt; see the notes after the results.", "values": {"static_permittivity": 7.58, "electronic_permittivity": 3.37, "ionic_permittivity": 4.2, "refractive_index": 1.84, "principal_refractive_indices": [1.735, 1.875, 1.897], "birefringence": 0.163, "reflectance_below_the_gap": 0.087, "electronic_polarisability_Å3_per_formula_unit": 16.4, "static_permittivity_tensor": [[7.72, 0, 1.26], [0, 9.78, 0], [1.26, 0, 5.23]], "electronic_permittivity_tensor": [[3.53, 0, 0.19], [0, 3.52, 0], [0.19, 0, 3.08]], "born_charges_e": [{"site": "Zn", "mean": 2.28, "tensor": [[2.59, 0.13, -0.07], [-0.05, 2.22, 0.15], [0.18, -0.02, 2.02]]}, {"site": "V", "mean": 4.31, "tensor": [[4.47, 0.68, -0.04], [-0.3, 4.18, -0.54], [0.05, 0.24, 4.3]]}, {"site": "Se1", "mean": 2.99, "tensor": [[3.33, 0.16, 1.02], [0.26, 3.2, -0.34], [1.06, -0.13, 2.44]]}, {"site": "Se2", "mean": 2.63, "tensor": [[3.01, -0.2, 0.39], [0.02, 3.42, -0.34], [0.17, -0.06, 1.44]]}, {"site": "O1", "mean": -1.82, "tensor": [[-1.56, -0.18, -0.12], [0.24, -3.07, -0.59], [-0.15, 0, -0.83]]}, {"site": "O2", "mean": -1.86, "tensor": [[-2.49, 0.23, -1.67], [0.37, -0.96, 0.72], [-1.03, 0.25, -2.13]]}, {"site": "O3", "mean": -1.48, "tensor": [[-2.14, 0.22, 0.86], [0.16, -1.07, 0.05], [0.23, 0.1, -1.22]]}, {"site": "O4", "mean": -1.89, "tensor": [[-3.2, 0.26, -0.54], [0.7, -1.18, -0.01], [-1.19, 0.19, -1.28]]}, {"site": "O5", "mean": -1.72, "tensor": [[-1.36, 0.49, -0.61], [0.48, -2.76, 0.39], [-0.2, 0.01, -1.03]]}, {"site": "O6", "mean": -1.73, "tensor": [[-1.61, 0.04, 1.17], [0.06, -0.92, -0.07], [1.09, -0.06, -2.65]]}, {"site": "O7", "mean": -1.72, "tensor": [[-1.04, -0.55, -0.38], [-0.43, -3.06, -0.47], [-0.21, 0.22, -1.04]]}], "infrared_active_frequencies_cm-1": [50, 63, 85, 86, 89, 98, 102, 116, 123, 124, 136, 145, 155, 160, 166, 172, 184, 189, 206, 211, 223, 228, 229, 249, 257, 266, 267, 293, 305, 315, 327, 332, 337, 343, 355, 359, 376, 412, 416, 425, 431, 436, 440, 469, 473, 518, 549, 582, 598, 620, 637, 637, 704, 716, 734, 763, 765, 828, 844, 863, 864, 882, 1016], "permittivity_that_each_adds": [0.17, 0.04, 0.0, 0.01, 0.09, 0.01, 0.06, 0.14, 0.04, 0.09, 0.11, 0.01, 0.07, 0.02, 0.07, 0.0, 0.2, 0.06, 0.05, 0.02, 0.21, 0.12, 0.03, 0.01, 0.03, 0.03, 0.0, 0.0, 0.01, 0.11, 0.0, 0.11, 0.0, 0.0, 0.04, 0.01, 0.31, 0.02, 0.02, 0.01, 0.09, 0.4, 0.17, 0.0, 0.11, 0.06, 0.0, 0.0, 0.11, 0.44, 0.0, 0.0, 0.22, 0.08, 0.0, 0.01, 0.0, 0.0, 0.0, 0.0, 0.04, 0.14, 0.0], "other_optical_frequencies_cm-1": [38, 53, 81, 83, 88, 90, 91, 103, 105, 109, 119, 125, 134, 134, 134, 146, 157, 168, 183, 188, 193, 206, 207, 208, 219, 236, 241, 247, 267, 280, 301, 312, 315, 324, 335, 337, 345, 348, 362, 377, 391, 404, 415, 434, 452, 457, 471, 473, 517, 548, 576, 603, 626, 651, 710, 722, 732, 746, 777, 786, 832, 846, 855, 857, 883, 1014], "highest_polar_longitudinal_frequency_cm-1": 1016}, "structure": {"cell": {"a": 7.444, "b": 12.549, "c": 7.749, "beta": 120.95}, "sites": [["Zn", "4e", 0.2148, 0.008, 0.0108], ["V", "4e", 0.4652, 0.7457, 0.223], ["Se", "4e", 0.0343, 0.2324, 0.1072], ["Se", "4e", 0.3402, 0.0103, 0.659], ["O", "4e", 0.0297, 0.0952, 0.0731], ["O", "4e", 0.1643, 0.7264, 0.1207], ["O", "4e", 0.185, 0.0362, 0.7499], ["O", "4e", 0.2346, 0.2353, 0.572], ["O", "4e", 0.4418, 0.5953, 0.7142], ["O", "4e", 0.4689, 0.7307, 0.0174], ["O", "4e", 0.4992, 0.5926, 0.3094]], "relaxed_in": "r²SCAN+U (U = 1 eV on V)", "starting_structure": "a measured one from the Crystallography Open Database"}, "ground_state": {"method": "r²SCAN+U", "program": "dft", "energy_above_hull_meV_per_atom": 0, "magnetic_order": "ferrimagnetic", "kind_of_order_is_decided_in_this_method": false}, "notes_on_the_results": {"notes": ["Of the 4.20 that the ions add to the mean permittivity, 0.44 comes from the vibration at 620 cm⁻¹ (kinetic energy 84% O and 15% Se) and 0.40 from that at 436 cm⁻¹ (52% O and 44% V). The lowest vibration that adds 0.1 or more is at 50 cm⁻¹ (39% Zn, 34% Se and 26% O), and adds 0.17. The polar vibrations' mean frequency, weighted by what each adds and taken over inverse squares, is 164 cm⁻¹.", "The lowest optical vibration's kinetic energy is 45% Se, 31% O and 23% V, and the highest one's 79% O and 21% V.", "The structure's symmetry forbids piezoelectricity.", "For comparison, the crystal was relaxed again and calculated wholly in PBEsol, with a U of 2.4 eV on V. Its volume there is 1.2% smaller. Its gap on the k-mesh is then 1.78 eV. That gives a mean electronic permittivity of 3.98 and a static one of 8.62, with the lowest vibration at 37 cm⁻¹. That relaxation, and any run in PBEsol with phonons or Berry phases, count in this record's times, but not in its values.", "The remaining notes are on the crystal's structure and ground state.", "The magnetic order is undecided, since the lowest states are too close to rank with confidence.", "The gap depends on the order: in r²SCAN+U and on the same k-points, another state, with opposed spins and no net moment, has a gap that is 0.09 eV wider."]}, "run_times": {"this_property": ["r²SCAN+U finite-difference Γ-point phonons with their ground state (44 atoms, 32 k-points, spin-polarised): 2.2 h on 16 vCPUs (AMD EPYC).", "r²SCAN+U single point with Berry-phase polarisation, 265 runs (44 atoms, 48 k-points, spin-polarised): 48 s to 3.8 min each on 16 vCPUs, summing to 5.4 h.", "HSE06 single point (44 atoms, 8 k-points, spin-polarised): 23 min on 16 vCPUs (AMD EPYC).", "HSE06 DFPT permittivity and Born charges with their ground state (44 atoms, 8 k-points, further k-points of its own for the field's response, spin-polarised): 22 min on 32 vCPUs (AMD EPYC).", "PBEsol+U single point, 3 runs (44 atoms, spin-polarised): from 24 s (18 k-points) to 60 s (60 k-points) on 16 vCPUs (AMD EPYC), summing to 1.8 min.", "PBEsol+U search for the lowest filling of the orbitals (44 atoms, 4 k-points, spin-polarised, light settings): 34 s on 4 vCPUs (AMD EPYC).", "PBEsol+U relaxation (44 atoms, 18 k-points, spin-polarised, 8 steps): 62 s on 16 vCPUs (AMD EPYC).", "PBEsol+U single point with band energies, 2 runs (44 atoms, 60 k-points, spin-polarised): 90 s (bands at 31 k-points) and 2.0 min (bands at 76 k-points) on 16 vCPUs (AMD EPYC).", "PBEsol+U DFPT Γ-point phonons, permittivity and Born charges with their ground state (44 atoms, 32 k-points, further k-points of its own for the field's response, spin-polarised): 41 min on 16 vCPUs (AMD EPYC).", "Together these used 153 vCPU-hours."]}}